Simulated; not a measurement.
{"formula": "ZrNiSi", "space_group": "Pnma", "property": "surface energy and work function", "of": {"face": "(1 0 1)", "termination": "ZrSi, with Zr at 0.17 Å beneath it as cut"}, "method": {"name": "r²SCAN on a slab", "program": "dft", "known_error": "In our r²SCAN tests, work functions were 0.2 eV too low on average and up to 0.7 (37 faces of 16 crystals), and five elements' mean surface energies within 21% of measurement; compounds' are untested."}, "notes": ["The slab has no spin, so any moment that Ni would take up at the face is left out.", "The surface stress is rough: in our test on one face of a metal, it went from 0.8 to 1.9 N/m with the mesh and the thickness.", "The cut breaks 16.3 Zr–Ni (3.02 to 3.07 Å), 16.3 Zr–Si (2.72 to 2.74 Å), 16.3 Zr–Zr (3.32 to 3.36 Å) and 5.4 Ni–Si (2.53 Å) bonds per nm², for the two new faces together.", "The slab is bare and stoichiometric. A learned potential (PET-OMat) chose its cut and starting positions, from which r²SCAN relaxed it. A reconstruction may have been missed, and no other thickness was tried."], "caution": "The crystal's structure or ground state is in some doubt; see the notes after the results.", "values": {"surface_energy_J_per_m2": 2.08, "work_function_eV": 3.41, "tensile_surface_stress_averaged_over_directions_N_per_m": -0.9, "outer_atoms_move_out_from_slab_middle_A": {"Zr": -0.27, "Si": -0.34}}, "structure": {"cell": {"a": 6.467, "b": 3.799, "c": 7.252}, "sites": [["Zr", "4c", 0.0152, 0.25, 0.187], ["Ni", "4c", 0.1396, 0.25, 0.5613], ["Si", "4c", 0.2747, 0.25, 0.8885]], "relaxed_in": "r²SCAN", "starting_structure": "a calculated one from the Materials Project", "slab": {"atoms": 36, "thickness_A": 14.5, "surface_cell": {"a": 3.8, "b": 9.72, "gamma": 90.0}}}, "ground_state": {"method": "r²SCAN", "program": "dft", "energy_above_hull_meV_per_atom": 0, "magnetic_order": "none"}, "notes_on_the_results": {"notes": ["The remaining notes are on the crystal's structure and ground state.", "Learned potentials relaxed some other structures of this formula and put them higher, and DFT didn't calculate them, so one may still be lower."]}, "run_times": {"this_property": ["The learned potential PET-OMat, first guess at the structure, which DFT may not use (12 atoms): 8 s on 4 vCPUs (AMD EPYC).", "The learned potential PET-OMat, screening and relaxations of candidate slabs, 3 runs (at most 112 atoms): from 42 s (1 face) to 3.4 min (13 faces) on 16 vCPUs (AMD EPYC), summing to 5.0 min.", "r²SCAN relaxation in a fixed cell, 4 runs (cell with vacuum): from 31 s (24 atoms, 60 k-points, 5 steps) to 86 s (48 atoms, 30 k-points, 6 steps) on 16 vCPUs (AMD EPYC), summing to 3.9 min.", "r²SCAN single point, 6 runs: from 24 s (12 atoms, 1,215 k-points) to 65 s (24 atoms, 135 k-points, cell with vacuum) on 16 vCPUs (AMD EPYC), summing to 4.6 min.", "r²SCAN single point (12 atoms, 1,260 k-points): 61 s on 4 vCPUs (AMD EPYC).", "Together these used 3.7 vCPU-hours.", "These runs were for 4 cuts of its faces together."]}}